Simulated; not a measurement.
{"formula": "YCoGa2", "space_group": "Cmmm", "property": "orbital make-up of the electronic states", "method": {"name": "r²SCAN, with Löwdin's projections of the states", "program": "our DFT code", "known_error": "In our tests on 61 crystals, our DFT code and VASP agreed within 0.05 eV on a centre and 1 point on a share nine times in ten, but another choice of orbitals often changes a share by 10 to 60% of itself, and typically moves a centre by 0.1 eV, or by 0.3 for an early metal's d and 0.7 for a metal's p."}, "notes": ["Our DFT code projects the states on free atoms' orbitals, made orthogonal by Löwdin's method, and our own script averages over energy, so counts and shares are approximate.", "A shell's centre is the mean energy of the middle 80% of its filled states, over all its element's atoms, and its marks are the means around their 10% and 90% points. Its count includes its share of the bonds, so a formally empty shell has one too.", "Energies are from the Fermi level, and states are counted down to −12 eV, or −17 for Y 4d, Ga 4s and Ga 4p. A shell may have gaps between its marks, so its centre is a mean and needn't be a level. Weight in a distant band can pull a mark far out, and the centre too.", "Densities of states are of both spins, and are converged to about 5%, except beside narrow peaks and in dips. Those at the Fermi level are averaged over about 0.1 eV, so beside a steep edge they take in its tail.", "The rest of the states lies in shells that aren't named, such as most elements' outer s, or in no orbital, as between the atoms. Most metals' empty p shells aren't projected on, so their neighbours' counts and shares take in part of that weight.", "The d shell of Y is wide enough to take in part of the neighbours' states, so its weight in the filled states and at the Fermi level can be too high.", "The remaining notes are on the crystal's structure and ground state.", "r²SCAN puts the magnetic metals Cr, Fe and Co too low in energy beside many of their compounds, so one that has been made can seem unstable, most of all where that element is among its competing phases.", "r²SCAN can give a metal moments that are too large, or that the real one lacks, and can choose the wrong order."], "values": {"filled_shells": {"Y 4d": {"electrons_per_atom": 2.0, "centre_eV": -2.25, "lower_mark_eV": -6.6, "upper_mark_eV": -0.4}, "Co 3d": {"electrons_per_atom": 7.9, "centre_eV": -1.84, "lower_mark_eV": -3.3, "upper_mark_eV": -0.7}, "Ga 4s": {"electrons_per_atom": 1.1, "centre_eV": -6.72, "lower_mark_eV": -9.2, "upper_mark_eV": -3.1}, "Ga 4p": {"electrons_per_atom": 2.4, "centre_eV": -2.82, "lower_mark_eV": -7.0, "upper_mark_eV": -0.7}}, "states_at_the_fermi_level_per_eV_per_atom": 0.48, "mean_states_per_eV_per_atom_in_ranges_from_the_fermi_level": {"−1.5 to 0 eV": 0.99, "−0.3 to 0 eV": 0.52, "0 to 0.3 eV": 0.52, "0 to 1.5 eV": 0.53}, "shares_at_the_fermi_level_percent": {"Co 3d": 35, "Ga 4p": 32, "Y 4d": 28, "Ga 4s": 1, "the rest": 4}, "states_at_the_fermi_level_per_eV_per_atom_of_its_element": {"Y 4d": 0.53, "Co 3d": 0.67, "Ga 4s": 0.009, "Ga 4p": 0.31}}, "structure": {"cell": {"a": 4.06, "b": 17.631, "c": 4.006}, "sites": [["Y", "4i", 0, 0.3549, 0], ["Co", "4j", 0, 0.0736, 0.5], ["Ga", "2a", 0, 0, 0], ["Ga", "2c", 0.5, 0, 0.5], ["Ga", "4j", 0, 0.2087, 0.5]], "relaxed_in": "r²SCAN", "starting_structure": "a calculated one, made by putting other elements into a structure from the Materials Project or the Crystallography Open Database and relaxing it with the learned potential PET-OMat"}, "ground_state": {"method": "r²SCAN", "program": "our DFT code", "energy_above_hull_meV_per_atom": 35, "magnetic_order": "antiferromagnetic"}, "notes_on_the_results": {"notes": ["Within 1.5 eV of the Fermi level the density of states, per eV and atom and averaged over about 0.1 eV, is highest (1.72) at −1.10 eV. It stays above half of that from −1.93 to −0.63 eV, which reaches beyond those 1.5 eV. Within 1.5 eV of the Fermi level it is lowest (0.45) at the upper end of that range."]}, "run_times": {"this_property": ["Our DFT code, r²SCAN single point with density of states (16 atoms, 196 k-points, 1,152-point k-mesh for the density of states, spin-polarised): 2.6 min on 16 vCPUs (AMD EPYC)."]}}